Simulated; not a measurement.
{"formula": "BaMg2RuGa", "space_group": "P4/mmm", "property": "Bader charges", "method": {"name": "r²SCAN, with Bader's analysis of the density", "program": "our DFT code", "known_error": "In our tests on over 100 crystals, our DFT code's and VASP's mean charges of an element differed by 0.01 e in the median, and by about 0.3 e at most, in perchlorates, where our DFT code's match a calculation with all the electrons."}, "notes": ["A Bader charge is not an oxidation state: in a salt it's usually smaller, and in an alloy it also counts how the atoms share the space.", "Our own script averages the atoms' charges, and gives any maximum of the density on a bond between two like atoms of a non-metal or metalloid to those atoms.", "Electrons between the atoms, as in an electride, count as an atom's unless the density has a maximum there."], "values": {"mean_charges_e": {"Ba": 1.13, "Mg": 1.21, "Ru": -3.22, "Ga": -0.33}, "mean_basin_volumes_Å3": {"Ba": 30.3, "Mg": 11.2, "Ru": 47.4, "Ga": 26.5}}, "structure": {"cell": {"a": 5.081, "c": 4.902}, "sites": [["Ba", "1a", 0, 0, 0], ["Mg", "2e", 0, 0.5, 0.5], ["Ru", "1d", 0.5, 0.5, 0.5], ["Ga", "1c", 0.5, 0.5, 0]], "relaxed_in": "r²SCAN", "starting_structure": "a calculated one from the Alexandria database"}, "ground_state": {"method": "r²SCAN", "program": "our DFT code", "energy_above_hull_meV_per_atom": 53, "magnetic_order": "none"}, "run_times": {"this_property": ["Our DFT code, r²SCAN single point with Bader charges (5 atoms, 686 k-points): 13 s on 4 vCPUs (AMD EPYC)."]}}